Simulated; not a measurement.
{"formula": "La3FeGa5", "space_group": "P-62m", "property": "magnetic ordering temperature, exchange couplings and magnons", "method": {"name": "r²SCAN linear response, with a classical Monte Carlo", "program": "The DFT code and UppASD 6.0.2"}, "notes": ["These values belong to the calculated collinear order, which may well not be the real one, and another order would have others.", "The spins are turned slightly, with all the electrons free to relax, and the energy is mapped on E = −Σ J e·e over pairs of unit vectors, so a positive J favours parallel spins.", "The model leaves out anisotropy, which can hold a collinear order against a small gain.", "The Curie–Weiss temperature is much rougher than an ordering temperature, and can have the wrong sign where couplings compete.", "A coupling's neighbours are the number of such pairs that an atom of its first site has, on average.", "The remaining notes are on the crystal's structure and ground state.", "r²SCAN puts the magnetic metals Cr, Fe and Co too low in energy beside many of their compounds, so one that has been made can seem unstable, most of all where that element is among its competing phases.", "r²SCAN can give a metal moments that are too large, or that the real one lacks, and can choose the wrong order."], "caution": "Some of these results are doubtful; see the notes after them.", "values": {"neel_temperature_K": null, "mean_field_temperature_K": null, "curie_weiss_temperature_K": -259, "model_keeps_the_order": false, "magnon_bandwidth_meV": null, "mean_spins_with_what_they_induce_μB": {"Fe": 2.25}, "chief_couplings": [{"pair": "Fe–Fe", "distance_Å": 4.4, "neighbours": 2, "spins": "opposed", "J_meV": -9.0}, {"pair": "Fe–Fe", "distance_Å": 7.29, "neighbours": 2, "spins": "parallel", "J_meV": -4.2}, {"pair": "Fe–Fe", "distance_Å": 7.29, "neighbours": 4, "spins": "opposed", "J_meV": -3.1}, {"pair": "Fe–Fe", "distance_Å": 8.52, "neighbours": 8, "spins": "parallel", "J_meV": -3.1}, {"pair": "Fe–Fe", "distance_Å": 8.52, "neighbours": 4, "spins": "opposed", "J_meV": -1.3}, {"pair": "Fe–Fe", "distance_Å": 8.79, "neighbours": 2, "spins": "parallel", "J_meV": 2.9}, {"pair": "Fe–Fe", "distance_Å": 11.43, "neighbours": 8, "spins": "opposed", "J_meV": -0.21}, {"pair": "Fe–Fe", "distance_Å": 11.43, "neighbours": 4, "spins": "parallel", "J_meV": -0.01}, {"pair": "Fe–Fe", "distance_Å": 12.63, "neighbours": 6, "spins": "67% opposed", "J_meV": -0.4}, {"pair": "Fe–Fe", "distance_Å": 13.19, "neighbours": 2, "spins": "opposed", "J_meV": -0.6}]}, "structure": {"cell": {"a": 7.293, "c": 4.397}, "sites": [["La", "3f", 0.4069, 0, 0], ["Fe", "1a", 0, 0, 0], ["Ga", "2d", "1/3", "2/3", 0.5], ["Ga", "3g", 0.768, 0, 0.5]], "relaxed_in": "r²SCAN", "starting_structure": "a guess, made by putting other elements into a known structure and scaling its cell"}, "ground_state": {"method": "r²SCAN", "program": "dft", "energy_above_hull_meV_per_atom": 183, "magnetic_order": "antiferromagnetic"}, "notes_on_the_results": {"notes": ["In this calculation it is a metal.", "All of one atom's couplings add up to: Fe +12.6 meV. In such a sum each counts as positive where it favours this order. The model fades them out between 12 and 24 Å, and each sum is of the faded ones, though the chief couplings are given whole. Pairs that the crystal's symmetry relates have different couplings in this order, which no Heisenberg model on a rigid lattice would give. One cause may be that the order strains the cell, so that the pairs' lengths differ from those listed by up to 0.04 Å. The couplings are therefore averaged, and then add up to: Fe +24.1 meV. In the model, parallel spins lie 46 meV per spin above this order, with the structure held.", "Cooled in UppASD, the model ends in a spiral or canted state, 2.0 meV per spin below this order. That gain is 13.9% of the cooled state's energy. In that state the Fe–Fe pairs at 7.29 Å that are opposed in this order have a mean cosine of +0.22, and the Fe–Fe pairs at 8.52 Å that are parallel in this order have a mean cosine of −0.22. That is for the averaged couplings. With those that were calculated, a small turn lowers this order's energy markedly, so a canted state or another order may lie lower.", "In a classical Monte Carlo (UppASD) the cooled state orders at 45 K, against 108 K in mean field. Since that state isn't the collinear order that was calculated, neither of its temperatures is given as a value. Couplings from small turns may not hold so far from the calculated order, so they suggest only that turning some spins would lower it.", "The response is on a k-mesh of 288 points, with a smearing of 0.1 eV.", "A metal's distant couplings converge slowly. In our test on 142 metals of up to 16 atoms, by the force theorem, a k-mesh 1.5 times as fine, with the couplings faded out by 36 Å, changed the mean-field temperature by a median 1%. It changed those stiffnesses and magnon speeds that we would give as values by a median 3%, and one in ten by over 14%, and it reversed the order's stability against small turns in 9 of the metals.", "The remaining notes are on the crystal's structure and ground state.", "In its magnetic order, a distortion strains the crystal by up to 0.3% and shifts atoms by up to 0.05 Å, which is averaged out in the structure that is given."]}, "run_times": {"this_property": ["r²SCAN single point (18 atoms, 45 k-points, spin-polarised, light settings): 31 s on 4 vCPUs (AMD EPYC).", "r²SCAN single point with exchange couplings (18 atoms, 288 k-points, spin-polarised): 16 min on 60 vCPUs (Intel Xeon).", "UppASD, classical Heisenberg Monte Carlo temperature scan with the model's ground state (2 spins and 298 couplings per cell, supercells of some thousands of spins): 3.4 min on 2 vCPUs (AMD EPYC).", "Together these used 16 vCPU-hours."]}}